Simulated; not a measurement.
{"formula": "USeI", "space_group": "Pmmn", "property": "electric field gradients and quadrupole couplings", "method": {"name": "r²SCAN+rVV10", "program": "dft", "known_error": "In our tests on 74 crystals, none a known magnet or with a U, 83 quadrupole couplings lay typically 10% from the measured ones, but small ones can be far off, and in four salts with nearly degenerate d orbitals Fe's Mössbauer splittings were mostly 1.6 to 3 times too large."}, "notes": ["The gradients are for atoms at rest. Vzz is the tensor's principal value of largest size. A coupling is the size of eQVzz/h, for the isotope's tabulated quadrupole moment Q (Stone, IAEA, INDC(NDS)-0833, 2021).", "Spin–orbit coupling is left out, which can move the gradients at and beside U and I. In our tests it moved some heavy elements' by next to nothing, and Bi's in Bi₂Se₃ by over half.", "The remaining notes are on the crystal's structure and ground state.", "A partly filled 5f shell has several states in r²SCAN, and a calculation can end in one that is up to 0.1 eV per atom above the lowest, with another gap and another ranking of the magnetic orders.", "The ground state's moments on uranium are the spins alone, without the orbital moments that spin–orbit coupling brings. The real moments on uranium, and their order, may be quite different, or they may vanish.", "r²SCAN puts the filled 5f levels of uranium too high and the empty ones too low, so the real gap may be much wider than r²SCAN's.", "The ground state leaves out spin–orbit coupling, which may narrow its gap.", "r²SCAN+rVV10 can choose the wrong magnetic order, or give one to a crystal that really has none."], "caution": "Some of these results are doubtful; see the notes after them.", "values": {"sites": {"U": {"Vzz_1e21_V_per_m2": null}, "Se": {"Vzz_1e21_V_per_m2": 0.47, "asymmetry": 0.89}, "I": {"Vzz_1e21_V_per_m2": -9.97, "asymmetry": 0.29, "Vzz_axis": "along b", "isotope": "127I", "quadrupole_coupling_size_MHz": 166, "highest_NQR_line_MHz": 49.0}}}, "structure": {"origin_choice": 2, "cell": {"a": 4.458, "b": 5.801, "c": 8.791}, "sites": [["U", "2a", 0.25, 0.25, 0.1352], ["Se", "2b", 0.25, 0.75, 0.0871], ["I", "2b", 0.25, 0.75, 0.6131]], "relaxed_in": "r²SCAN+rVV10", "starting_structure": "a calculated one from the Alexandria database"}, "ground_state": {"method": "r²SCAN+rVV10", "program": "dft", "energy_above_hull_meV_per_atom": 91, "magnetic_order": "antiferromagnetic"}, "notes_on_the_results": {"notes": ["In 10²¹ V/m², Vzz comes out as −4.59 (asymmetry 0.93) at U. That isn't given as a value, since the f shell may be partly filled, and this calculation can't be relied on for which of its orbitals are filled.", "By Löwdin's projections, I's p orbital along the axis of Vzz holds 1.82 electrons, and the two across it 1.71 each on average. These counts move charge from anions to cations, so they compare only between sites with like neighbours, and to about 0.03 electron. In our tests an imbalance of under 0.2 electron followed the gradient poorly.", "The gradients are those of the magnetic state, whose order, uneven filling of the orbitals or slight distortion can give a site a gradient or an asymmetry that the structure's symmetry forbids. Where it makes a site's atoms differ, the largest is given. Vzz runs from −0.43 to +0.47 at Se. An NQR line leaves out the hyperfine field of that order, which would split it.", "Where the asymmetry is near 1, Vzz's sign and axis say little."]}, "run_times": {"this_property": ["r²SCAN+rVV10 single point with electric field gradients, with its SCF unconverged (24 atoms, 96 k-points, spin-polarised): 37 min on 16 vCPUs (Intel Xeon).", "r²SCAN+rVV10 single point with electric field gradients (24 atoms, 96 k-points, spin-polarised): 45 min on 32 vCPUs (Intel Xeon).", "r²SCAN+rVV10 single point, with its SCF unconverged (24 atoms, 96 k-points, spin-polarised): 20 min on 16 vCPUs (Intel Xeon).", "r²SCAN+rVV10 single point (24 atoms, 96 k-points, spin-polarised): 80 min on 32 vCPUs (Intel Xeon).", "Together these used 82 vCPU-hours."]}}